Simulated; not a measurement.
{"formula": "ZrV2O7", "space_group": "Pa-3", "property": "surface energy and band edges", "of": {"face": "(1 1 0)", "termination": "O, with O at 0.18 Å, VO at 0.99 Å, O at 1.16 Å, O at 1.46 Å and O at 2.26 Å beneath it as cut"}, "method": {"name": "r²SCAN on a slab", "program": "dft"}, "notes": ["The cut isn't flat, but goes round some atoms.", "The cut breaks 7.1 Zr–O (2.08 Å) bonds per nm², for the two new faces together.", "The slab is bare and stoichiometric. A learned potential (PET-OMat) chose its cut and starting positions, from which r²SCAN relaxed it, with its middle held.", "The remaining notes are on the crystal's structure and ground state.", "In our tests on thirteen oxides of pentavalent V, the gap in r²SCAN was from 13% narrower than the measured one to 30% wider, and more often wider."], "caution": "Some of these results are doubtful; see the notes after them.", "structure": {"cell": {"a": 8.914}, "sites": [["Zr", "4a", 0, 0, 0], ["V", "8c", 0.3858, 0.3858, 0.3858], ["O", "4b", 0.5, 0.5, 0.5], ["O", "24d", 0.0635, 0.7051, 0.4082]], "relaxed_in": "r²SCAN", "starting_structure": "a calculated one from the Materials Project", "slab": {"atoms": 120, "thickness_A": 18.9, "surface_cell": {"a": 8.91, "b": 12.61, "gamma": 90.0}}}, "values": {"surface_energy_J_per_m2": null, "ionisation_energy_eV": null, "electron_affinity_eV": null}, "ground_state": {"method": "r²SCAN", "program": "dft", "energy_above_hull_meV_per_atom": 0, "magnetic_order": "none"}, "notes_on_the_results": {"notes": ["More than 3.5 Å below the face, neighbouring atoms move 0.5 Å against each other as the slab relaxes, so it may no longer be a piece of this crystal. So its figures are unreliable, and none is given as a value."], "on_the_method": {"known_error": "None applies, since it gives no value."}}, "run_times": {"this_property": ["The learned potential PET-OMat, first guess at the structure, which DFT may not use (40 atoms): 12 s on 4 vCPUs (AMD EPYC).", "The learned potential PET-OMat, screening and relaxations of candidate slabs, 3 runs: from 4.7 min (at most 128 atoms, 1 face) to 13 min (at most 200 atoms, 2 faces) on 16 vCPUs (AMD EPYC), summing to 29 min.", "r²SCAN relaxation in a fixed cell, 4 runs (4 k-points, cell with vacuum): from 9.2 min (80 atoms, 12 steps) to 27 min (120 atoms, 14 steps) on 16 vCPUs (AMD EPYC), summing to 77 min.", "r²SCAN single point, 5 runs (cell with vacuum): from 51 s (80 atoms, 4 k-points) to 5.4 min (120 atoms, 6 k-points) on 16 vCPUs (AMD EPYC), summing to 14 min.", "r²SCAN single point, 2 runs (40 atoms): 20 s (3×3×3 k-mesh) and 28 s (24 k-points) on 4 vCPUs (AMD EPYC).", "r²SCAN single point with band energies, 2 runs (120 atoms, cell with vacuum): 17 min (9 k-points, bands at 16 k-points) and 20 min (6 k-points, bands at 14 k-points) on 16 vCPUs (AMD EPYC).", "r²SCAN single point with band energies (40 atoms, 3×3×3 k-mesh, bands at 1 k-point): 26 s on 4 vCPUs (AMD EPYC).", "HSE06 single point with band energies (40 atoms, 3×3×3 k-mesh, bands at 1 k-point): 2.3 min on 32 vCPUs (AMD EPYC).", "HSE06 single point (80 atoms, 4 k-points, cell with vacuum): 23 min on 32 vCPUs (AMD EPYC).", "Together these used 56 vCPU-hours.", "These runs were for 2 cuts of its faces together."]}}